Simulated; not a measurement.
{"formula": "C20H18I2N2O6Pd", "space_group": "P-1", "property": "orbital make-up of the electronic states", "method": {"name": "r²SCAN+rVV10, with Löwdin's projections of the states", "program": "our DFT code", "known_error": "In our tests on 61 crystals, our DFT code and VASP agreed within 0.05 eV on a centre and 1 point on a share nine times in ten, but another choice of orbitals often changes a share by 10 to 60% of itself, and typically moves a centre by 0.1 eV, or by 0.3 for an early metal's d and 0.7 for a metal's p."}, "notes": ["Our DFT code projects the states on free atoms' orbitals, made orthogonal by Löwdin's method, and our own script averages over energy, so counts and shares are approximate.", "A shell's centre is the mean energy of the middle 80% of its filled states, over all its element's atoms, and its marks are the means around their 10% and 90% points. Its count includes its share of the bonds, so a formally empty shell has one too.", "Energies are from the valence-band top, and states are counted down to −12 eV. A shell may have gaps between its marks, so its centre is a mean and needn't be a level. Weight in a distant band can pull a mark far out, and the centre too.", "The shares of the highest filled and the lowest empty state are means over any states that are degenerate with them. Those within 0.3 eV can differ, since a flatter band nearby can outweigh that state.", "The rest of the states lies in shells that aren't named, such as most elements' outer s, or in no orbital, as between the atoms. Most metals' empty p shells aren't projected on, so their neighbours' counts and shares take in part of that weight.", "These states are calculated without spin–orbit coupling, which would split I 5p.", "The remaining notes are on the crystal's structure and ground state.", "In a crystal of molecules, the gap in r²SCAN+rVV10 was typically 35 to 45% narrower than by G₀W₀ in our tests.", "With spin–orbit coupling a gap in r²SCAN+rVV10 is usually too narrow, so it needn't be nearer the real one than the gap without."], "caution": "Some of these results are doubtful; see the notes after them.", "structure": {"cell": {"a": 4.9, "b": 9.584, "c": 13.37, "alpha": 68.46, "beta": 77.71, "gamma": 80.51}, "sites": [["N", "2i", 0.3212, 0.1028, 0.1335], ["H", "2i", 0.1246, 0.4511, 0.5753], ["H", "2i", 0.1653, 0.578, 0.8234], ["H", "2i", 0.2056, 0.3875, 0.3708], ["H", "2i", 0.2592, 0.6635, 0.414], ["H", "2i", 0.2992, 0.9984, 0.5636], ["H", "2i", 0.2808, 0.2687, 0.5781], ["H", "2i", 0.4448, 0.6459, 0.9314], ["H", "2i", 0.4075, 0.9361, 0.3303], ["H", "2i", 0.5149, 0.6257, 0.3074], ["Pd", "1a", 0, 0, 0], ["C", "2i", 0.0539, 0.7481, 0.6196], ["C", "2i", 0.2183, 0.7847, 0.6867], ["C", "2i", 0.2006, 0.0659, 0.0828], ["C", "2i", 0.2566, 0.6846, 0.7904], ["C", "2i", 0.3369, 0.9218, 0.6432], ["C", "2i", 0.3189, 0.3866, 0.5529], ["C", "2i", 0.4129, 0.7209, 0.8507], ["C", "2i", 0.4513, 0.5945, 0.3955], ["C", "2i", 0.4937, 0.9596, 0.7025], ["C", "2i", 0.4715, 0.1413, 0.1937], ["O", "2i", 0.0541, 0.8179, 0.5229], ["O", "2i", 0.0939, 0.3687, 0.3234], ["O", "2i", 0.3969, 0.4387, 0.4364], ["I", "2i", 0.0577, 0.7255, 0.1392]], "relaxed_in": "r²SCAN+rVV10", "starting_structure": "a measured one from the Crystallography Open Database"}, "values": {"filled_shells": {"N 2p": {"electrons_per_atom": 2.9, "centre_eV": -5.34, "lower_mark_eV": -8.3, "upper_mark_eV": -2.4}, "H 1s": {"electrons_per_atom": 0.6, "centre_eV": -6.02, "lower_mark_eV": -10.2, "upper_mark_eV": -3.0}, "Pd 4d": {"electrons_per_atom": 8.9, "centre_eV": -2.65, "lower_mark_eV": -6.2, "upper_mark_eV": -1.0}, "C 2p": {"electrons_per_atom": 2.6, "centre_eV": -5.37, "lower_mark_eV": -9.4, "upper_mark_eV": -1.7}, "O 2p": {"electrons_per_atom": 4.5, "centre_eV": -4.27, "lower_mark_eV": -8.4, "upper_mark_eV": -1.2}, "I 5p": {"electrons_per_atom": 5.4, "centre_eV": -0.94, "lower_mark_eV": -3.1, "upper_mark_eV": -0.2}}, "shares_within_0.3_eV_of_the_valence_band_top_percent": {"I 5p": 80, "Pd 4d": 16, "C 2p": 2, "the rest": 1}, "shares_within_0.3_eV_of_the_conduction_band_bottom_percent": {"C 2p": 42, "I 5p": 22, "Pd 4d": 15, "N 2p": 4, "O 2p": 4, "the rest": 13}, "shares_of_the_highest_filled_state_percent": {"I 5p": 84, "Pd 4d": 14, "the rest": 1}, "shares_of_the_lowest_empty_state_percent": {"C 2p": 78, "N 2p": 9, "O 2p": 6, "I 5p": 2, "the rest": 5}}, "ground_state": {"method": "r²SCAN+rVV10", "program": "our DFT code", "energy_above_hull_meV_per_atom": 264, "magnetic_order": "none"}, "notes_on_the_results": {"notes": ["What a shell has below the lowest energy that is counted, as in the 2s bands of N, O and F, is left out, so its count can be short. That limit may run through a band here, so the marks and centres of H 1s may depend on it.", "The remaining notes are on the crystal's structure and ground state.", "Its volume ends 8% smaller than in the measured structure from which it began. The calculation leaves out thermal and zero-point expansion."]}, "run_times": {"this_property": ["Our DFT code, r²SCAN+rVV10 single point with density of states (49 atoms, 54 k-points, 420-point k-mesh for the density of states): 2.1 min on 16 vCPUs (AMD EPYC)."]}}